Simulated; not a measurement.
{"material": "amorphous SiO₂/largely crystalline HfO₂ with an oxide layer of 75% Th and 25% Mg", "family": "dipole layers between amorphous silica and largely crystalline hafnia", "design": {"dopant": "Th", "codopant": "Mg", "share": 25}, "added_cations_1e14_per_cm2": {"Mg": 1.81, "Th": 5.44}, "method": "Learned potentials made this structure. NEP89 quenched the two films, and PET-MAD relaxed them, and then, with every mass set to 25 u, melted the middle of the stack at 5000 K, held it at 3200 K for 4.5 ps, cooled it to 1400 K in 9 ps and then to 100 K, and relaxed it. r²SCAN at 500 eV (PAW, Γ point, dipole correction) then relaxed it for up to 12 steps, towards 0.12 eV/Å. Atoms tagged 0 stayed where the potentials put them, and those tagged 2 moved as one body. The undoped stacks' and crystalline oxides' values were calculated beforehand in the DFT code, with the same PAW files. A threshold shift is the vacuum step of a blank, which is the same stack with a layer of HfO₂, less this stack's.", "check_against_measurements": "This method missed its check: for six elements, differences between mean shifts were 0.32 V off, where 0.25 was allowed and predicting no change gives 0.44. That supports a large change's direction, and not its size. The other quantities are unchecked. No measured shift was compared for Th.", "limits": "There is no silicon channel, gate metal or fixed charge, and the layer was put at the interface by hand. The potentials have no explicit long-range electrostatics. PET-MAD's energies favour large dipoles more than r²SCAN's do, so it probably exaggerates differences between layers. The slab's free faces can set its gap. The melt's height is fixed by an assumed volume for each oxide, which the added thickness mostly repeats.", "note": "This is one small glass. Its step scatters from glass to glass by 0.6 to 1.2 V, depending on the layer, so only the mean of many is a prediction. A state's shares are as the DFT code divides it among the atoms, and another division would give other shares.", "zero_of_the_shifts": "The blank only adds HfO₂ to HfO₂, which should shift nothing, yet its vacuum step lies 0.26 ± 0.05 V from that of the stack with no layer, for an unknown cause. So the zero of these shifts is unsure by about that much, and those from the blank were mostly more negative than the measured ones.", "threshold_shift_of_all_cells_V": {"mean": -0.426, "standard_error": 0.066, "cells": 126, "mean_from_the_stack_with_no_layer": -0.151}, "r2SCAN": {"vacuum_step_hafnia_less_silica_eV": -0.73, "slab_gap_eV": 4.086, "highest_filled_state_shares": {"O": 0.94, "Si": 0.01, "Hf": 0.01, "Mg": 0.01, "Th": 0.03}, "lowest_empty_state_shares": {"O": 0.43, "Si": 0.01, "Hf": 0.47, "Mg": 0.0, "Th": 0.09}, "threshold_shift_V": -0.896, "largest_force_left_eV_per_angstrom": 0.091, "dopants": {"Mg": {"effective_coordination_number": 5.12, "oxygen_bond_angstrom": 2.085, "share_of_its_oxygens_on_Si": 0.56, "share_of_its_oxygens_on_Hf": 0.44}, "Th": {"effective_coordination_number": 6.15, "oxygen_bond_angstrom": 2.337, "share_of_its_oxygens_on_Si": 0.31, "share_of_its_oxygens_on_Hf": 0.75}}, "Si_O_Si_bridges": 40, "oxygens_on_one_Si": 16, "O_O_bonds": 0}, "structure_from_the_learned_potentials": {"cell_angstrom": [10.5, 10.5, 29.0], "elements": "O Si O O O O O O O O O O O Si Si Si O O Si Si O O O O Si Si O Si Si O Si O Si O O O O Si O Si Si O O O Si O O O O O Si O O O O O O O Si O Si O Si O O Si Si Si Si O O O O Hf O O O Hf O O O Hf O O Hf O O Hf Hf O O Hf O O O O Hf O O O O Hf Hf O Hf O Hf Hf O Hf O O O Hf O O Hf O O Hf O O O Hf Hf O Hf O O O O Hf Hf O O Hf O O O O O Hf O O O O Mg Th O Th O O O O O O Mg Th Th Th O Th O O O O", "tags": "1001100011101111001100100000111001101100011111010110100111100001110011001211212221112211222111111221212222212112122211212211211122122112211122211111111111111111111111", "positions_angstrom": [[3.329, 0.172, 12.757], [8.002, 7.991, 5.932], [7.133, 3.147, 7.303], [7.95, 6.534, 9.398], [1.981, 6.484, 10.714], [8.863, 3.274, 5.395], [6.727, 7.056, 5.546], [1.797, 2.548, 8.382], [9.329, 5.297, 14.505], [6.917, 4.413, 13.798], [5.001, 5.46, 12.306], [3.029, 1.208, 6.468], [0.157, 0.386, 12.569], [7.493, 10.23, 10.136], [8.638, 1.28, 15.652], [3.418, 4.961, 15.335], [7.755, 9.486, 5.27], [6.931, 1.698, 5.046], [4.889, 4.365, 11.107], [0.378, 9.37, 13.148], [6.109, 5.636, 7.678], [7.339, 0.576, 7.407], [0.782, 4.353, 9.621], [2.779, 5.827, 8.284], [5.842, 5.8, 6.091], [6.678, 1.872, 8.174], [9.803, 2.257, 7.851], [6.895, 0.259, 5.848], [4.678, 8.909, 9.36], [1.703, 2.107, 15.006], [8.053, 4.489, 15.021], [10.271, 7.116, 8.063], [10.006, 3.238, 6.532], [1.503, 2.691, 12.38], [7.668, 0.009, 11.72], [5.298, 10.439, 5.85], [6.042, 4.879, 10.082], [5.87, 5.704, 13.621], [10.113, 4.796, 6.978], [2.876, 5.554, 6.684], [8.895, 7.682, 8.722], [7.3, 1.425, 9.658], [2.833, 4.348, 13.952], [5.964, 9.725, 9.911], [2.502, 7.88, 11.394], [9.475, 2.72, 12.599], [8.03, 8.326, 7.517], [3.426, 4.35, 10.402], [1.516, 6.285, 6.099], [5.238, 2.921, 11.775], [0.203, 1.846, 11.93], [4.183, 9.732, 8.016], [9.557, 8.671, 13.61], [0.881, 2.665, 5.883], [4.234, 6.1, 5.96], [8.659, 9.088, 9.699], [1.483, 9.542, 14.485], [4.824, 5.717, 14.935], [2.21, 5.226, 9.725], [3.01, 3.944, 6.491], [10.464, 6.344, 6.64], [6.355, 4.455, 5.276], [4.367, 0.51, 7.054], [10.127, 0.845, 16.041], [0.008, 1.843, 10.316], [6.361, 6.171, 9.152], [2.219, 2.569, 6.802], [7.271, 3.165, 5.69], [0.385, 2.801, 9.089], [5.311, 7.398, 9.277], [9.401, 7.14, 5.633], [5.075, 1.674, 7.956], [5.083, 4.596, 18.921], [9.135, 10.261, 23.526], [3.749, 2.235, 20.215], [0.474, 2.23, 20.256], [5.634, 8.798, 22.132], [9.12, 6.226, 19.894], [2.135, 1.02, 21.946], [2.135, 3.546, 22.134], [7.385, 1.055, 23.902], [5.741, 6.23, 19.815], [7.07, 8.895, 15.914], [10.162, 4.841, 18.978], [7.384, 7.679, 22.422], [3.883, 6.305, 23.893], [2.164, 5.85, 15.868], [1.612, 0.424, 16.01], [2.135, 10.263, 23.527], [3.886, 9.113, 23.953], [9.133, 1.015, 21.943], [5.562, 0.788, 19.743], [7.297, 2.176, 20.23], [9.606, 7.211, 18.005], [3.85, 3.779, 16.351], [7.442, 7.487, 20.185], [0.45, 3.088, 18.391], [3.885, 1.055, 23.897], [2.135, 8.796, 22.135], [5.629, 9.682, 13.944], [5.635, 6.272, 21.941], [0.401, 8.729, 18.813], [3.884, 2.43, 22.426], [9.134, 3.541, 22.137], [5.635, 5.014, 23.522], [7.382, 3.865, 23.952], [3.883, 7.681, 22.424], [0.872, 5.812, 17.45], [7.384, 9.113, 23.949], [5.832, 0.178, 15.699], [4.181, 8.31, 15.867], [0.386, 3.862, 23.952], [9.163, 2.213, 18.368], [5.636, 10.264, 23.526], [9.136, 8.792, 22.134], [0.382, 6.303, 23.902], [9.073, 0.823, 19.86], [1.814, 7.401, 18.137], [9.138, 6.265, 21.941], [2.158, 0.778, 19.862], [2.129, 6.269, 21.943], [3.885, 3.864, 23.952], [9.391, 9.962, 18.297], [3.7, 9.145, 14.0], [0.384, 7.676, 22.427], [4.163, 7.413, 20.141], [3.697, 3.33, 18.318], [5.552, 10.037, 17.848], [0.385, 9.112, 23.954], [7.384, 6.306, 23.894], [7.373, 4.927, 16.397], [2.134, 5.013, 23.525], [7.384, 2.428, 22.428], [0.169, 7.506, 20.357], [1.834, 9.946, 17.892], [0.385, 2.427, 22.426], [5.634, 3.547, 22.132], [5.813, 7.136, 17.927], [3.83, 10.164, 19.849], [2.076, 4.55, 18.471], [5.637, 1.021, 21.945], [9.135, 5.012, 23.526], [0.382, 1.053, 23.898], [7.317, 10.233, 19.851], [1.165, 8.622, 11.921], [3.42, 7.676, 12.712], [7.655, 8.879, 13.871], [7.252, 1.932, 12.731], [0.241, 4.016, 16.554], [7.184, 3.411, 18.155], [8.592, 2.888, 15.13], [5.347, 2.059, 18.167], [7.512, 5.0, 19.684], [7.996, 0.477, 14.393], [3.362, 8.745, 10.29], [7.443, 1.144, 16.748], [5.87, 7.247, 15.806], [0.545, 3.91, 14.253], [7.527, 8.776, 18.06], [3.59, 2.08, 13.545], [6.663, 7.044, 13.912], [3.823, 8.49, 18.116], [3.695, 0.399, 15.554], [2.086, 1.894, 18.038], [5.74, 1.858, 14.445], [0.456, 10.206, 20.207]]}, "structure_after_r2SCAN": {"cell_angstrom": [10.5, 10.5, 29.0], "elements": "O Si O O O O O O O O O O O Si Si Si O O Si Si O O O O Si Si O Si Si O Si O Si O O O O Si O Si Si O O O Si O O O O O Si O O O O O O O Si O Si O Si O O Si Si Si Si O O O O Hf O O O Hf O O O Hf O O Hf O O Hf Hf O O Hf O O O O Hf O O O O Hf Hf O Hf O Hf Hf O Hf O O O Hf O O Hf O O Hf O O O Hf Hf O Hf O O O O Hf Hf O O Hf O O O O O Hf O O O O Mg Th O Th O O O O O O Mg Th Th Th O Th O O O O", "tags": "1001100011101111001100100000111001101100011111010110100111100001110011001211212221112211222111111221212222212112122211212211211122122112211122211111111111111111111111", "positions_angstrom": [[3.253, 0.345, 12.621], [8.002, 7.991, 5.932], [7.133, 3.147, 7.303], [7.96, 6.529, 9.39], [1.926, 6.556, 10.687], [8.863, 3.274, 5.395], [6.727, 7.056, 5.546], [1.797, 2.548, 8.382], [9.272, 5.523, 14.252], [6.85, 4.662, 13.631], [4.98, 5.681, 12.128], [3.029, 1.208, 6.468], [0.146, 0.517, 12.548], [7.488, 10.223, 10.162], [8.611, 1.554, 15.531], [3.385, 5.213, 15.098], [7.755, 9.486, 5.27], [6.931, 1.698, 5.046], [4.867, 4.481, 11.045], [0.373, 9.512, 13.14], [6.109, 5.636, 7.678], [7.339, 0.576, 7.407], [0.764, 4.386, 9.596], [2.779, 5.827, 8.284], [5.842, 5.8, 6.091], [6.678, 1.872, 8.174], [9.803, 2.257, 7.851], [6.895, 0.259, 5.848], [4.679, 8.918, 9.36], [1.692, 2.396, 14.872], [7.998, 4.758, 14.832], [10.271, 7.116, 8.063], [10.006, 3.238, 6.532], [1.485, 2.833, 12.256], [7.667, 0.005, 11.736], [5.298, 10.439, 5.85], [6.058, 4.87, 10.021], [5.833, 5.975, 13.448], [10.113, 4.796, 6.978], [2.876, 5.554, 6.684], [8.895, 7.682, 8.722], [7.291, 1.429, 9.663], [2.877, 4.547, 13.708], [5.953, 9.744, 9.922], [2.458, 7.953, 11.38], [9.455, 2.855, 12.521], [8.03, 8.326, 7.517], [3.395, 4.416, 10.38], [1.516, 6.285, 6.099], [5.204, 3.049, 11.72], [0.183, 1.96, 11.891], [4.183, 9.732, 8.016], [9.559, 8.82, 13.626], [0.881, 2.665, 5.883], [4.234, 6.1, 5.96], [8.65, 9.086, 9.698], [1.471, 9.747, 14.447], [4.78, 6.008, 14.75], [2.176, 5.28, 9.718], [3.01, 3.944, 6.491], [10.464, 6.344, 6.64], [6.355, 4.455, 5.276], [4.367, 0.51, 7.054], [10.116, 1.175, 15.915], [-0.028, 1.876, 10.284], [6.374, 6.191, 9.137], [2.219, 2.569, 6.802], [7.271, 3.165, 5.69], [0.382, 2.826, 9.074], [5.324, 7.412, 9.272], [9.401, 7.14, 5.633], [5.075, 1.674, 7.956], [5.04, 4.938, 18.722], [9.107, 10.615, 23.331], [3.71, 2.592, 20.016], [0.44, 2.571, 20.049], [5.607, 9.152, 21.938], [9.097, 6.552, 19.707], [2.107, 1.375, 21.751], [2.108, 3.9, 21.939], [7.358, 1.409, 23.707], [5.721, 6.555, 19.638], [7.041, 9.153, 15.753], [10.147, 5.192, 18.758], [7.356, 8.033, 22.228], [3.855, 6.659, 23.699], [2.059, 6.043, 15.565], [1.607, 0.74, 15.905], [2.108, 10.617, 23.332], [3.858, 9.467, 23.759], [9.105, 1.369, 21.748], [5.527, 1.122, 19.557], [7.25, 2.535, 20.026], [9.523, 7.565, 17.855], [3.824, 4.074, 16.152], [7.423, 7.828, 20.007], [0.409, 3.426, 18.174], [3.857, 1.409, 23.702], [2.107, 9.15, 21.94], [5.575, 9.94, 13.803], [5.608, 6.626, 21.746], [0.37, 9.058, 18.637], [3.857, 2.784, 22.232], [9.107, 3.895, 21.943], [5.607, 5.368, 23.328], [7.354, 4.219, 23.758], [3.856, 8.036, 22.229], [0.8, 6.141, 17.2], [7.356, 9.467, 23.754], [5.784, 0.414, 15.565], [4.181, 8.573, 15.748], [0.358, 4.216, 23.758], [9.117, 2.558, 18.184], [5.608, 10.618, 23.331], [9.109, 9.146, 21.94], [0.354, 6.657, 23.708], [9.055, 1.162, 19.674], [1.741, 7.748, 17.808], [9.11, 6.619, 21.747], [2.121, 1.119, 19.677], [2.101, 6.624, 21.749], [3.858, 4.218, 23.757], [9.383, 10.308, 18.136], [3.654, 9.36, 13.884], [0.357, 8.03, 22.233], [4.129, 7.736, 19.965], [3.659, 3.668, 18.132], [5.514, 10.337, 17.709], [0.358, 9.466, 23.759], [7.356, 6.66, 23.699], [7.338, 5.269, 16.199], [2.107, 5.368, 23.331], [7.356, 2.782, 22.233], [0.159, 7.828, 20.166], [1.836, 10.289, 17.79], [0.358, 2.781, 22.232], [5.607, 3.901, 21.937], [5.79, 7.483, 17.784], [3.801, 10.511, 19.691], [2.032, 4.892, 18.2], [5.61, 1.375, 21.75], [9.107, 5.367, 23.331], [0.355, 1.407, 23.703], [7.296, 10.579, 19.673], [1.136, 8.729, 11.904], [3.372, 7.79, 12.703], [7.637, 9.145, 13.69], [7.234, 2.068, 12.617], [0.139, 4.323, 16.343], [7.145, 3.737, 17.979], [8.49, 3.155, 15.016], [5.313, 2.394, 17.965], [7.482, 5.346, 19.479], [8.037, 0.718, 14.262], [3.347, 8.76, 10.259], [7.414, 1.369, 16.614], [5.867, 7.503, 15.658], [0.53, 4.188, 14.087], [7.518, 9.112, 17.894], [3.547, 2.273, 13.413], [6.628, 7.313, 13.716], [3.777, 8.813, 17.97], [3.656, 0.655, 15.418], [2.047, 2.233, 17.833], [5.735, 2.078, 14.302], [0.436, 10.53, 20.05]]}, "run_times": ["melt and quench of 2 cells with the learned potential PET-MAD, 64 runs (166 atoms): 3,061 to 6,061 s each on 4 vCPUs (AMD EPYC, Intel Xeon).", "r²SCAN relaxation, 127 runs (166 atoms): 162 to 914 s each on 16 vCPUs (AMD EPYC, Intel Xeon).", "HSE06 single point, 4 runs (166 atoms): 492 to 948 s each on 16 vCPUs (AMD EPYC, Intel Xeon)."]}